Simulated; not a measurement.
{"formula": "Hf6RuIn2", "space_group": "P-62m", "property": "orbital make-up of the electronic states", "method": {"name": "r²SCAN, with Löwdin's projections of the states", "program": "our DFT code", "known_error": "In our tests on 61 crystals, our DFT code and VASP agreed within 0.05 eV on a centre and 1 point on a share nine times in ten, but another choice of orbitals often changes a share by 10 to 60% of itself, and typically moves a centre by 0.1 eV, or by 0.3 for an early metal's d and 0.7 for a metal's p."}, "notes": ["Our DFT code projects the states on free atoms' orbitals, made orthogonal by Löwdin's method, and our own script averages over energy, so counts and shares are approximate.", "A shell's centre is the mean energy of the middle 80% of its filled states, over all its element's atoms, and its marks are the means around their 10% and 90% points. Its count includes its share of the bonds, so a formally empty shell has one too.", "Energies are from the Fermi level, and states are counted down to −12 eV, or −17 for Hf 5d, In 5s and In 5p. A shell may have gaps between its marks, so its centre is a mean and needn't be a level. Weight in a distant band can pull a mark far out, and the centre too.", "Densities of states are of both spins, and are converged to about 5%, except beside narrow peaks and in dips. Those at the Fermi level are averaged over about 0.1 eV, so beside a steep edge they take in its tail.", "The rest of the states lies in shells that aren't named, such as most elements' outer s, or in no orbital, as between the atoms. Most metals' empty p shells aren't projected on, so their neighbours' counts and shares take in part of that weight.", "These states are calculated without spin–orbit coupling, which would split Hf 5d and In 5p."], "structure": {"cell": {"a": 8.133, "c": 3.336}, "sites": [["Hf", "3f", 0.3846, 0, 0], ["Hf", "3g", 0.747, 0, 0.5], ["Ru", "1a", 0, 0, 0], ["In", "2d", "1/3", "2/3", 0.5]], "relaxed_in": "r²SCAN", "starting_structure": "a calculated one from the Alexandria database"}, "values": {"filled_shells": {"Hf 5d": {"electrons_per_atom": 3.0, "centre_eV": -1.7, "lower_mark_eV": -4.2, "upper_mark_eV": -0.3}, "Ru 4d": {"electrons_per_atom": 7.3, "centre_eV": -2.86, "lower_mark_eV": -3.9, "upper_mark_eV": -1.4}, "In 5s": {"electrons_per_atom": 1.1, "centre_eV": -6.08, "lower_mark_eV": -7.9, "upper_mark_eV": -2.6}, "In 5p": {"electrons_per_atom": 2.5, "centre_eV": -2.48, "lower_mark_eV": -5.6, "upper_mark_eV": -0.6}}, "states_at_the_fermi_level_per_eV_per_atom": 1.0, "mean_states_per_eV_per_atom_in_ranges_from_the_fermi_level": {"−1.5 to 0 eV": 0.98, "−0.3 to 0 eV": 0.95, "0 to 0.3 eV": 0.86, "0 to 1.5 eV": 0.66}, "shares_at_the_fermi_level_percent": {"Hf 5d": 76, "In 5p": 6, "Ru 4d": 5, "the rest": 12}, "states_at_the_fermi_level_per_eV_per_atom_of_its_element": {"Hf 5d": 1.15, "Ru 4d": 0.45, "In 5s": 0.021, "In 5p": 0.26}}, "ground_state": {"method": "r²SCAN", "program": "our DFT code", "energy_above_hull_meV_per_atom": 48, "magnetic_order": "none"}, "notes_on_the_results": {"notes": ["Within 1.5 eV of the Fermi level the density of states, per eV and atom and averaged over about 0.1 eV, is highest (1.36) at −0.40 eV. It stays above half of that from −1.73 to +0.28 eV, which reaches beyond those 1.5 eV. Within 1.5 eV of the Fermi level it is lowest (0.55) at +1.00 eV."]}, "run_times": {"this_property": ["Our DFT code, r²SCAN single point with density of states (9 atoms, 275 k-points, 2,000-point k-mesh for the density of states): 53 s on 16 vCPUs (Intel Xeon)."]}}